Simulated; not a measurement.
{"formula": "TiW3Fe8", "space_group": "P3m1", "property": "magnetic moments under pressure", "method": {"name": "r²SCAN, from cells of slightly less and more volume with the shape and atoms relaxed, at 0 K", "program": "dft", "known_error": "In our tests of r²SCAN on three strongly magnetic metals, the net moment's fall with pressure was within 12% of the measured one in two of them, but three times too small in YFe₂, and in 29 crystals whose d ln m/d ln V was 1 or more, another meta-GGA found no magnetic order in half, and typically differed by a factor of two in the rest."}, "notes": ["The values leave out spin–orbit coupling.", "The remaining notes are on the crystal's structure and ground state.", "r²SCAN puts the magnetic metals Cr, Fe and Co too low in energy beside many of their compounds, so one that has been made can seem unstable, most of all where that element is among its competing phases.", "r²SCAN can give a metal moments that are too large, or that the real one lacks, and can choose the wrong order."], "values": {"log_moment_slope_with_log_volume": 1.18, "hydrostatic_bulk_modulus_GPa": 199}, "structure": {"cell": {"a": 4.795, "c": 7.812}, "sites": [["Ti", "1a", 0, 0, 0], ["W", "1a", 0, 0, 0.3854], ["W", "1b", "1/3", "2/3", 0.4985], ["W", "1b", "1/3", "2/3", 0.8729], ["Fe", "1c", "2/3", "1/3", 0.4378], ["Fe", "1c", "2/3", "1/3", 0.9375], ["Fe", "3d", 0.4971, 0.5029, 0.1878], ["Fe", "3d", 0.8362, 0.1638, 0.6891]], "relaxed_in": "r²SCAN", "starting_structure": "a calculated one from the Alexandria database"}, "ground_state": {"method": "r²SCAN", "program": "dft", "energy_above_hull_meV_per_atom": 132, "magnetic_order": "ferromagnetic"}, "notes_on_the_results": {"notes": ["With 2% less and more volume (steps of 0.02 in ln V), and the shape and atoms relaxed, in the same magnetic order, the pressure changes by +4.13 and −3.82 GPa, which is a bulk modulus of 199 GPa. Each 1% of volume changes a by 0.33% and c by 0.34%.", "The integral of the spin density's size, which is 1.93 μB per atom, changes by −2.41% when squeezed and by +2.32% when stretched, so d ln m/d ln V is 1.18. The net moment changes by −0.437 and +0.388 μB per formula unit."]}, "run_times": {"this_property": ["r²SCAN relaxation in a fixed cell, 5 runs (12 atoms, 756 k-points, spin-polarised): from 58 s to 2.2 min (both of those: 3 steps) on 16 vCPUs (Intel Xeon), summing to 7.0 min."]}}